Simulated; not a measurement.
{"formula": "BaMnV2O8", "space_group": "P-3", "property": "magnetocrystalline anisotropy and orbital moments", "method": {"name": "r²SCAN with spin–orbit coupling, in the projected form, by second variation", "program": "dft", "known_error": "On insulators with first-row d³ or high-spin d⁵ ions in our tests, it missed the measured anisotropy by up to 0.35 meV per magnetic atom. On eight of those in the DFT code, second variation missed by up to 0.13 meV, which was half of that crystal's measured value, and gave the wrong sign for one with a tiny anisotropy. r²SCAN has no unique form for spins that can tilt. On 60 random magnets with small cells, in the DFT code but with older PAW data and coarser k-meshes, the spin–orbit part in its multicollinear form, which we trust less, differed from the projected form's by a median of 21%, and had the other sign for 6. In the projected form, second variation came within 10% of self-consistent runs for 56 of the 58 of those that had both."}, "notes": ["These values belong to the calculated collinear order, which may well not be the real one, and another order would have others.", "The anisotropy is for 0 K, and includes the dipolar energy. We haven't tested the orbital moments against measurements.", "The remaining notes are on the crystal's structure and ground state.", "In our tests on oxides, the gap in r²SCAN with a U missed measured ones by 0.5 eV on average, and was about as often too wide as too narrow.", "r²SCAN+U can choose the wrong magnetic order, or give one to a crystal that really has none."], "caution": "Some of these results are doubtful; see the notes after them.", "structure": {"cell": {"a": 5.183, "c": 7.239}, "sites": [["Ba", "1a", 0, 0, 0], ["Mn", "1b", 0, 0, 0.5], ["V", "2d", "1/3", "2/3", 0.2813], ["O", "2d", "1/3", "2/3", 0.0528], ["O", "6g", 0.0571, 0.3134, 0.344]], "relaxed_in": "r²SCAN+U (U = 1.7 eV on Mn and 1 eV on V)", "starting_structure": "a calculated one from the Alexandria database"}, "values": {"anisotropy_constant_MJ_per_m3": -0.021, "anisotropy_energy_meV_per_magnetic_atom": -0.022, "easy_plane_at_right_angles_to": "c", "direction_is_clear_of_the_known_error": false, "spin_magnetisation_T": 0.21, "orbital_moments_μB": {"spins along c": {"Mn": -0.016}, "spins along a": {"Mn": -0.016}}}, "ground_state": {"method": "r²SCAN+U", "program": "dft", "energy_above_hull_meV_per_atom": 5, "magnetic_order": "ferromagnetic", "kind_of_order_is_decided_in_this_method": false}, "notes_on_the_results": {"notes": ["Spin–orbit coupling is added to the collinear state by second variation. In r²SCAN the spin moments within atomic spheres are Mn 2.45 μB. This calculation leaves out the U, so its moments and gap differ from the ground state's. Without spin–orbit coupling, and on a rough k-mesh, the gap is about 2.6 eV.", "The spins come out lying in the plane at right angles to c. Along c they cost 0.0223 meV per magnetic atom more, so K = −0.0212 MJ/m³. K is less than semilocal functionals usually miss by in an insulator, so which direction is easier isn't settled.", "In meV per magnetic atom, the energy along a less that along c is made of −0.0137 from spin–orbit coupling in second variation and −0.0085 from the dipolar fields between the atoms (without a sample's shape). Half the change in each element's spin–orbit energy is Ba −0.0080, Mn −0.0218, V +0.0144, O +0.0020. That splits what two elements cause together equally between them, and would add up to the first part if second order were exact.", "Orbital moments are means over a site's atoms, projected on orthogonalised (Löwdin) atomic orbitals, in second variation, and positive where parallel to the atom's spin.", "The anisotropy field 2|K|/M would be 0.256 T, but no field, magnetic hardness or energy product is given as a value, since K's sign isn't settled.", "The dipolar part is summed over the spin density of the run without spin–orbit coupling. It leaves out each atom's field on itself, taking an atom to be all the points that lie nearest to it. With touching spheres as the atoms, it would be −0.0109 meV per magnetic atom, in place of −0.0085.", "In its projected form, r²SCAN sees the spin density only along the direction that is being tested, so a tilt of the spins away from that direction has no exchange field.", "The finest k-mesh has 576 points, with a smearing of 0.05 eV. The directions are compared by their free energies at that smearing. The PAW data and the cutoff, of 594 eV, are the defaults of the DFT code.", "The remaining notes are on the crystal's structure and ground state.", "The magnetic order is undecided, since the lowest states are too close to rank with confidence."]}, "run_times": {"this_property": ["r²SCAN single point (12 atoms, 72 k-points, spin-polarised): 10 s on 4 vCPUs (Intel Xeon).", "NumPy and SciPy, dipolar sum over the spin density: 7 s on 4 vCPUs (Intel Xeon).", "r²SCAN single point with force-theorem magnetic anisotropy, continued from the converged state, 2 runs (12 atoms, 72 k-points, spin-polarised): 29 s and 89 s (576-point k-mesh for the non-self-consistent bands) on 4 vCPUs (Intel Xeon).", "Together these used 9.0 vCPU-minutes."]}}